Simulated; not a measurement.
{"formula": "BaTiO3", "space_group": "R3m", "property": "point defect", "of": {"defect": "O vacancy"}, "method": {"name": "HSE06 supercell at one k-point, with the atoms relaxed from where r²SCAN left them after a search in PBEsol, and corrected for its size, with r²SCAN's changes of energy in a larger supercell of 130 atoms", "program": "VASP 6.6.1, with our DFT code for the band gap and the permittivities, and pydefect 0.10.1 for the correction", "known_error": "Seven anion vacancies' levels were 0.5 eV from measured ones on average; those tests had no larger supercell and no relaxation in the hybrid."}, "notes": ["Charges from +2 to 0 were calculated, in a supercell of 60 atoms whose images lie 9.8 Å apart. There, at one mean-value k-point, away from Γ, VASP relaxed six defect structures with PBEsol, and then, with r²SCAN, the best at each charge that the defect held. A relaxation stops, often at its first step in the second functional, once it is predicted to gain under 4 meV more in the first or 8 meV in the second, and that gain is counted. One that runs out of steps may have up to 50 meV left. The size correction (after Kumagai and Oba) uses a static permittivity of 24 to 46 by axis.", "In such a compound of Ti, HSE06's gap may be too wide as well as too narrow, and the levels' depths err with it.", "The remaining notes are on the crystal's structure and ground state.", "The gap in r²SCAN is typically 20 to 30% too narrow, by our tests."], "caution": "Some of these results are doubtful; see the notes after them.", "values": {"host_band_gap_eV": 4.2, "stable_charges": null, "transition_levels": [{"charges": "+2/+1", "above_valence_band_eV": null, "below_conduction_band_eV": null}, {"charges": "+1/0", "above_valence_band_eV": null, "below_conduction_band_eV": null}]}, "structure": {"cell": {"a": 5.68, "c": 6.994}, "sites": [["Ba", "3a", 0, 0, 0], ["Ti", "3a", 0, 0, 0.4865], ["O", "9b", 0.1635, 0.8365, 0.3496]], "relaxed_in": "r²SCAN", "starting_structure": "a measured one from the Crystallography Open Database"}, "ground_state": {"method": "r²SCAN", "program": "our DFT code", "energy_above_hull_meV_per_atom": 0, "magnetic_order": "none"}, "notes_on_the_results": {"notes": ["VASP then relaxed the perfect cell and two of the defect's structures in HSE06, on the same lattice. The perfect cell's atoms moved by up to 0.03 Å, which gained 0.13 eV, and the defect's structures were given the same moves beforehand. The valence-band top is the perfect cell's highest level, moved by r²SCAN's step from its k-point to the true top. The gap of 4.20 eV is HSE06's by our DFT code on r²SCAN's structure, plus the 0.24 eV by which relaxing widened it at the cell's k-point.", "The study in r²SCAN has these doubts. An electron traps itself beside it by 0.41 eV, and in the perfect crystal by 0.27 eV, so the defect hardly binds it, and the energy and levels at a charge of +1 aren't counted. The hybrid started only from its structures, so a level beside a charge of +1 isn't settled here either.", "With r²SCAN, VASP also relaxed the states that are stable or nearly so in a larger supercell, of 130 atoms whose images lie 12.7 Å apart, and corrected them likewise. That changed their energies by 0.00 eV at +2 and −0.10 eV at +1. HSE06 wasn't run in that cell, and its energies at those charges are given the same changes.", "As the Fermi level rises through the gap, the defect's charge seems to go from +2 to +1, then 0. (+2/+1) isn't settled, and came out 3.32 eV above the valence-band top and 0.88 eV below the conduction-band bottom. (+1/0) isn't settled: at a charge of 0, a further electron may well be held like the one before it, but this method can't show by how much. It isn't known whether the defect can turn negative.", "Counting from the valence-band top, the study from r²SCAN's energies, in HSE06's gap of 3.96 eV on r²SCAN's structure, has (+2/+1) at 3.55 eV; (+1/0) not settled. That study's energy at a charge of +1 isn't plain r²SCAN's, whose self-interaction tends to spread a carrier. The trapped electron's energy is taken from its orbital, as calculated in the same structure without that carrier. Not all of that study's levels are settled.", "At a charge of +2, its 2 nearest Ti (at first 1.84 to 2.20 Å away) move by 0.2 to 0.4 Å outwards. At a charge of +1, with one unpaired electron and 64% of the atoms' spin on one Ti, its 2 nearest Ti (at first 1.84 to 2.20 Å away) move about 0.2 Å outwards.", "The defect's own relaxation in HSE06 gained 0.04 eV at +2 and 0.08 eV at +1. With self-interaction taken out, the study in r²SCAN traps an electron 0.41 eV from the conduction-band bottom, at a charge of +1. Methods can differ by half an eV or more on such a carrier, even on one structure.", "The following capture's numbers are only for information, and aren't settled, since its level isn't. At a charge of +1 the defect can capture a hole from the valence-band top, which frees 3.32 eV. The atoms then move, by 1.7 amu^½ Å in mass-weighted distance, and give 0.95 eV to phonons, so the emission peaks at 2.37 eV. Of that relaxation, 0.36 eV is the correction for the cell's size, mostly for the ions' polarisation beyond it. The motion and its forces are only those within the cell. By the forces that set off that motion, the phonons' mean energy is 69 meV, and so the Huang–Rhys factor is 14. That makes the band 0.60 eV wide at half its height in the cold, and 0.65 eV at 300 K. The two states' parabolas cross 1.5 eV up, which is the classical barrier to capture without light. Any error in HSE06's gap passes into these energies."]}, "run_times": {"this_property": ["Our DFT code, r²SCAN single point, 2 runs (5 atoms): 6 s (128 k-points) and 8 s (9×9×9 k-mesh) on 4 vCPUs (AMD EPYC).", "Our DFT code, HSE06 single point with band energies (5 atoms, 128 k-points, bands at 2 k-points): 14 s on 16 vCPUs (AMD EPYC).", "Our DFT code, r²SCAN single point with band energies (5 atoms, 250 k-points, bands at 4 k-points): 6 s on 4 vCPUs (AMD EPYC).", "Our DFT code, r²SCAN DFPT Γ-point phonons, permittivity and Born charges with their ground state (5 atoms, 128 k-points, 128-point k-mesh for the density and further k-points of its own for the field's response): 19 s on 4 vCPUs (AMD EPYC).", "pydefect, finite-size charge corrections, 16 runs: 2 to 4 s each on 4 vCPUs (AMD EPYC), summing to 38 s.", "Its runs, timed or not, include those on the perfect crystal, and the semilocal search for the defect's structures."]}}